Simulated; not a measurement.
{"formula": "HfTiAu6", "space_group": "Pmm2", "property": "Bader charges", "method": {"name": "r²SCAN, with Bader's analysis of the density", "program": "our DFT code", "known_error": "In our tests on over 100 crystals, our DFT code's and VASP's mean charges of an element differed by 0.01 e in the median, and by about 0.3 e at most, in perchlorates, where our DFT code's match a calculation with all the electrons."}, "notes": ["A Bader charge is not an oxidation state: in a salt it's usually smaller, and in an alloy it also counts how the atoms share the space.", "Our own script averages the atoms' charges, and gives any maximum of the density on a bond between two like atoms of a non-metal or metalloid to those atoms.", "Electrons between the atoms, as in an electride, count as an atom's unless the density has a maximum there.", "The values leave out spin–orbit coupling."], "caution": "The crystal's structure or ground state is in some doubt; see the notes after the results.", "values": {"mean_charges_e": {"Hf": 1.97, "Ti": 1.6, "Au": -0.6}, "mean_basin_volumes_Å3": {"Hf": 12.6, "Ti": 10.2, "Au": 19.5}}, "structure": {"cell": {"a": 4.773, "b": 5.991, "c": 4.884}, "sites": [["Hf", "1a", 0, 0, 0], ["Ti", "1d", 0.5, 0.5, 0.3224], ["Au", "1b", 0, 0.5, 0.0117], ["Au", "1c", 0.5, 0, 0.3212], ["Au", "2g", 0, 0.2553, 0.4982], ["Au", "2h", 0.5, 0.2549, 0.828]], "relaxed_in": "r²SCAN", "starting_structure": "a calculated one from the Open Quantum Materials Database"}, "ground_state": {"method": "r²SCAN", "program": "our DFT code", "energy_above_hull_meV_per_atom": 26, "magnetic_order": "ferromagnetic", "kind_of_order_is_decided_in_this_method": false}, "notes_on_the_results": {"notes": ["The remaining notes are on the crystal's structure and ground state.", "The magnetic order is undecided, since the lowest states are too close to rank with confidence. DFT often gives a metal weak moments that the real one lacks, so this one's may not be real."]}, "run_times": {"this_property": ["Our DFT code, r²SCAN single point with Bader charges (8 atoms, 640 k-points, spin-polarised): 1.8 min on 16 vCPUs (AMD EPYC)."]}}